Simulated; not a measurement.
{"formula": "Mg3Au3Zn2", "space_group": "Immm", "property": "plasma frequency and Fermi velocity", "method": {"name": "r²SCAN", "program": "The DFT code and BoltzTraP2 26.3.1", "known_error": "In our tests on 28 metals, its plasma frequencies missed the measured ones by 13% in the median and were mostly too high, most of all in the magnets Fe and FeSn, at 1.7 and 2.6 times the measured."}, "notes": ["BoltzTraP2 interpolated the bands from 1855 irreducible k-points. The sums over the Fermi surface are at 300 K, without spin–orbit coupling. The plasma frequency is Drude's, unscreened. All electrons are taken to have one mean free path λ, which isn't calculated. Correlations that make electrons heavier are left out."], "structure": {"cell": {"a": 3.548, "b": 4.33, "c": 17.553}, "sites": [["Mg", "2a", 0, 0, 0], ["Mg", "4j", 0.5, 0, 0.3763], ["Au", "2c", 0.5, 0.5, 0], ["Au", "4j", 0.5, 0, 0.1373], ["Zn", "4i", 0, 0, 0.2493]], "relaxed_in": "r²SCAN", "starting_structure": "a calculated one from the Alexandria database"}, "values": {"plasma_frequency_eV": 7.79, "rms_fermi_velocity_1e5_m_per_s": 11.9, "resistivity_times_mean_free_path_1e-16_ohm_m2": 10.2, "lowest_plasma_frequency_eV": 7.64, "highest_plasma_frequency_eV": 8.04, "resistivity_times_mean_free_path_along_best_axis_1e-16_ohm_m2": 9.7, "resistivity_times_mean_free_path_along_worst_axis_1e-16_ohm_m2": 10.5}, "ground_state": {"method": "r²SCAN", "program": "dft", "energy_above_hull_meV_per_atom": 47, "magnetic_order": "none"}, "notes_on_the_results": {"notes": ["The plasma frequency is 8.04 eV along b, 7.67 along c and 7.64 along a, with a root mean square of 7.79. On their own k-mesh, these sums have 0.28 states per eV and atom at the Fermi level.", "The resistivity times λ is 9.70 × 10⁻¹⁶ Ω m² along b, 10.4 along a and 10.5 along c, with a harmonic mean of 10.2."]}, "run_times": {"this_property": ["r²SCAN single point with band energies (8 atoms, 400 k-points, bands at 103 k-points): 18 s on 4 vCPUs (Intel Xeon).", "r²SCAN single point with band energies, 7 runs (8 atoms, 400 k-points): from 11 s (bands at 268 k-points) to 17 s (bands at 320 k-points) on 16 vCPUs (AMD EPYC), summing to 1.7 min.", "BoltzTraP2, band interpolation and Boltzmann transport, 4 runs (8 atoms, 6 bands): from 11 s (268 irreducible k-points) to 24 s (1,855 irreducible k-points) on 4 vCPUs (AMD EPYC), summing to 67 s.", "Together these used 32 vCPU-minutes."]}}